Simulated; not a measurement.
{"step": "CH2C(O)CCHC* → CHC(O)CCHC* + H*", "face": "Ir(100)", "about": "Part of a network of reactions for the thermal atomic layer deposition of Ir on itself. The slab was cut from the crystal at rev-vdW-DF2's lattice (a = 3.859 Å), and is 7.7 Å thick, with its lowest 60% of atoms held. In rev-vdW-DF2 its surface energy is 22% above that of the lowest face that was tried, (111). In rev-vdW-DF2's tests of this slab with Cl, CO and an adatom, a finer k-mesh than the energies' moved an energy of adsorption by up to 0.009 eV (0.5%), a wider cell (where the site was the same) by 0.02 eV (0.9%), and more held layers by 0.06 eV (3.3%), where the percentages are of those energies' mean size. This face is as it was cut. A real clean Ir(100) takes on a denser, nearly hexagonal top layer, which many adsorbates undo, and which wasn't calculated.", "method": "Plane-wave PAW DFT in our DFT code. rev-vdW-DF2 made the structures and vibrations, from starts that learned potentials proposed, and r²SCAN+rVV10, optB88-vdW and RPBE are single points on those structures. optB88-vdW is close kin to rev-vdW-DF2, so their agreement shows little, and RPBE has no dispersion, so it binds large fragments too weakly. A star marks what is adsorbed. Each fragment is alone in its cell on a clean face, where a film that grows is crowded and rough. Energies are electronic, with no zero-point energy unless they say so. The slab is Ir80, with its lowest 48 atoms held, in a cell of 1.19 nm² by 25 Å, with a dipole correction. Its k-mesh is 2×2 shifted for structures and 3×3 shifted for energies, which are extrapolated from a Gaussian smearing of 0.2 eV. Each energy had a search for lower electronic states. rev-vdW-DF2's also tested for a magnet, and the other methods have spin only where it found one. Wavenumbers are with the slab held still, so by the reduced mass the stretch of a bond to one of its atoms is too low, by up to about half where that atom is much the lighter. Reactants and products are each at their lowest found, and apart, from runs that aren't among those timed here. Atoms count as bonded within 1.22 times the sum of their covalent radii plus 0.1 Å, and hollows of different stacking aren't told apart.", "search": "The learned potential PET-MAD began 18 scans and 40 guesses with the bonds half made, and refined the lowest, which it also tried at 24 other places. Another learned potential climbed from 32 copies of the lowest tops. DFT tried 1 of the lowest paths, and a lower one may exist. Moves between sites and conformers are taken to be faster than the step. One calculator jumped between all these structures, which is the likely cause of any warning on its trajectory's energy.", "known_errors": ["Against 15 barriers of small molecules on Ru, Rh, Ir and NiAl, derived from measurements (three are those of functionals that match molecular beams, one of them RPBE), the mean absolute error was 0.41 eV (46% of the mean size) in rev-vdW-DF2, 0.50 (55%) in r²SCAN+rVV10, 0.35 (39%) in optB88-vdW and 0.16 (18%) in RPBE. On average rev-vdW-DF2 put the 7 from the gas 0.56 eV (77%) too low, the 5 splittings on the surface 0.29 eV (31%) too low and the 3 recombinations 0.28 eV (22%) too high. In rev-vdW-DF2, 29 differences between them of over 0.2 eV (0.87 on average) were 58% off, and 86% had the right sign. So rev-vdW-DF2 missed our pass mark (0.2 eV and 25%, with differences under 50% off and 85% right in sign). RPBE met it. Trends between faces are barely tested. No measured case had a halogen, a precursor or a large ligand, or was on Mo or a silicide.", "A random 162 steps were searched again on PET-MAD alone, about three times as hard and from another seed. In rev-vdW-DF2 its top was over 0.1 eV lower (about 14% of a typical barrier) in 24, and that much higher in 11. Only 10 of the lower ones were converged saddles that lead to the products, and those were at most 0.5 eV lower.", "As a test of the program alone, VASP made r²SCAN+rVV10 single points on the same structures for 1099 steps of smaller fragments without spin. Its barriers differed from our DFT code's by a mean 0.004 eV (0.6% of their mean size), and by at most 0.03."], "outcome": "The top is a saddle that was converged on DFT's forces, with a negative curvature along its mode. DFT relaxations from its two sides gave the structures before and after it. Those could stop at 0.05 eV/Å, so either may be a shelf and no true minimum.", "top_above_the_reactants_eV": {"rev-vdW-DF2": 0.37, "r²SCAN+rVV10": 0.38, "optB88-vdW": 0.39, "RPBE": 0.24, "range": "0.15 eV, 43% of their mean size (0.02 eV without RPBE)"}, "reaction_energy_eV": {"rev-vdW-DF2": -0.39, "r²SCAN+rVV10": -0.43, "optB88-vdW": -0.37, "RPBE": -0.49, "range": "0.12 eV, 29% of their mean size (0.06 eV without RPBE)", "signs": "agree"}, "rates": {"about": "By transition-state theory, at kT/h over the highest in free energy of the top and the two sides, with no tunnelling, diffusion or count of equivalent paths. Where two fragments meet, a constant is per site, and is to be multiplied by both coverages. The adsorbate's atoms vibrate harmonically on a rigid slab, with imaginary modes and those under 50 cm⁻¹ raised to that, which understates the entropy of what is loosely bound.", "°C": [200, 300, 400], "forward": {"rev-vdW-DF2_zero_point_change_to_the_top_eV": -0.14, "rev-vdW-DF2_prefactor_over_the_top_at_300_°C_per_s": "3.1e+13", "log10_rate_constant_per_s": {"rev-vdW-DF2": [10.9, 11.4, 11.8], "r²SCAN+rVV10": [10.8, 11.4, 11.7], "optB88-vdW": [10.7, 11.3, 11.7], "RPBE": [12.3, 12.6, 12.8], "range": [1.6, 1.3, 1.1], "range_without_RPBE": [0.2, 0.1, 0.1]}}, "backward": {"rev-vdW-DF2_zero_point_change_to_the_top_eV": 0.0, "rev-vdW-DF2_prefactor_over_the_top_at_300_°C_per_s": "1.0e+13", "log10_rate_constant_per_s": {"rev-vdW-DF2": [5.0, 6.4, 7.4], "r²SCAN+rVV10": [4.4, 5.9, 7.0], "optB88-vdW": [4.9, 6.4, 7.4], "RPBE": [5.2, 6.6, 7.6], "range": [0.8, 0.7, 0.6], "range_without_RPBE": [0.6, 0.5, 0.4]}}}, "in_rev-vdW-DF2": {"apart": {"CH2C(O)CCHC*": "C to 2 Ir (×2); C to 1 Ir (×3); O to 1 Ir", "CHC(O)CCHC*": "C to 2 Ir (×3); C to 1 Ir", "H*": "H to 2 Ir"}, "along_the_path": {"before": {"eV_against_the_top_on_the_structures_mesh": -0.04, "parting_C6–H7_Å": 1.23, "bonded": "C to 2 Ir (×3); C to 1 Ir; H to 1 Ir"}, "top": {"eV_against_the_top_on_the_structures_mesh": 0.0, "parting_C6–H7_Å": 1.45, "bonded": "C to 2 Ir (×3); C to 1 Ir; H to 1 Ir"}, "after": {"eV_against_the_top_on_the_structures_mesh": -0.71, "parting_C6–H7_Å": 2.87, "bonded": "C to 2 Ir (×3); C to 1 Ir; H to 2 Ir"}}, "at_the_top": {"bonds_to_the_slab_Å": {"C1–Ir(s)": [1.94, 1.94], "C2–Ir(s)": [2.37], "C4–Ir(s)": [2.04, 2.15], "C6–Ir(s)": [2.08, 2.24], "H7–Ir(s)": [1.67]}, "own_bonds_Å": {"C1–C2": 1.44, "C2–H3": 1.1, "C2–C4": 1.42, "C4–C5": 1.49, "C5–C6": 1.51, "C6–H8": 1.1, "C5–O9": 1.22}, "bader_charge_e": -0.67, "bader_charges_e": {"C1": -0.3, "C2": -0.04, "H3": 0.11, "C4": -0.24, "C5": 1.0, "C6": -0.26, "H7": 0.03, "H8": 0.08, "O9": -1.05}, "work_function_eV": {"clean": 5.81, "with_it": 5.81}, "d_band_centre_of_the_bonded_atoms_when_clean_eV": -2.02, "largest_move_of_a_slab_atom_Å": 0.16, "wavenumbers_cm-1": "637i 59 145 254 290 322 338 387 453 472 485 597 613 677 720 804 901 1016 1077 1126 1148 1209 1335 1653 1898 2989 3050", "structure_Å": "C1 0.00 0.00 1.32; C2 -0.39 1.18 2.05; H3 -1.02 1.12 2.94; C4 0.21 2.39 1.61; C5 0.27 3.62 2.46; C6 0.21 4.92 1.71; H7 -1.22 5.17 1.75; H8 0.36 5.77 2.39; O9 0.40 3.56 3.67; Ir(s) -1.36 -0.59 0.07; Ir(s) 1.44 -0.52 0.13; Ir(s) -1.35 2.22 0.15; Ir(s) 1.51 2.24 0.05; Ir(s) -1.36 4.97 0.10; Ir(s) 1.46 4.96 0.05"}}, "run_times": ["a search for a fragment's poses with the learned potential PET-MAD (89 atoms): 852 s on 16 vCPUs (AMD EPYC).", "a search for a step's saddles with the learned potential PET-MAD (89 atoms): 1,143 s on 16 vCPUs (Intel Xeon).", "rev-vdW-DF2 search for a saddle and its ends in our DFT code, with the learned potential PET-MAD choosing the steps (89 atoms): 585 s on 16 vCPUs (AMD EPYC).", "rev-vdW-DF2 relaxation of a slab in our DFT code (80 atoms): 58 s on 16 vCPUs (Intel Xeon).", "rev-vdW-DF2 single point on a slab in our DFT code, with a search for lower electronic states, 3 runs (80 to 89 atoms): 29 to 801 s each on 16 vCPUs (AMD EPYC, Intel Xeon).", "r²SCAN+rVV10 single point on a slab in our DFT code, with a search for lower electronic states, 2 runs (80 to 89 atoms): 193 to 327 s each on 16 vCPUs (AMD EPYC).", "optB88-vdW single point on a slab in our DFT code, with a search for lower electronic states, 2 runs (80 to 89 atoms): 49 to 92 s each on 16 vCPUs (AMD EPYC).", "RPBE single point on a slab in our DFT code, with a search for lower electronic states, 2 runs (80 to 89 atoms): 56 to 60 s each on 16 vCPUs (AMD EPYC).", "searches for saddles and their ends with a learned potential, and not DFT (89 atoms): 27 s on one shared H100.", "rev-vdW-DF2 force constants of an adsorbate by finite differences in our DFT code, 2 runs (89 atoms): 780 to 849 s each on 16 vCPUs (Intel Xeon)."]}